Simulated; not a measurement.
{"formula": "CuSCN", "space_group": "P6_3mc", "property": "large polarons", "method": {"name": "r²SCAN, by Fröhlich's model and Feynman's solution of it, from the band masses, the Born charges and the vibrations at Γ", "program": "dft", "known_error": "In our tests on six simple semiconductors and halides, the electrons' coupling lay within 20% of the value that follows from measurements in five (listed by Devreese, arXiv:cond-mat/0004497) and was half of it in CuCl (whose measured phonon we took from memory), and holes, edges of d or f bands and compounds of Pb, Bi or Po weren't tested."}, "notes": ["Masses are in electron masses, at the polar phonons' energy from each band edge, and α is the Fröhlich coupling. The model leaves out short-range forces, which can trap a carrier whatever its α.", "The remaining notes are on the crystal's structure and ground state.", "r²SCAN puts Cu's and Ag's filled d levels too high, so such a compound's gap is typically 0.6 to 1.1 eV too narrow, and can close."], "values": {"electron_frohlich_coupling": 1.07, "electron_polaron_binding_meV": 19, "electron_polaron_mass_m_e": 0.94, "hole_frohlich_coupling": 0.935, "hole_polaron_binding_meV": 17, "hole_polaron_mass_m_e": 1.2, "mean_longitudinal_polar_phonon_meV": 18}, "structure": {"cell": {"a": 3.789, "c": 10.915}, "sites": [["Cu", "2b", "1/3", "2/3", 0], ["C", "2b", "1/3", "2/3", 0.2793], ["N", "2b", "1/3", "2/3", 0.1726], ["S", "2b", "1/3", "2/3", 0.4315]], "relaxed_in": "r²SCAN", "starting_structure": "a calculated one from the Materials Project"}, "ground_state": {"method": "r²SCAN", "program": "dft", "energy_above_hull_meV_per_atom": 286, "magnetic_order": "none"}, "notes_on_the_results": {"notes": ["ε∞ is 4.59 and ε₀ is 5.30, and 1/ε∞ − 1/ε₀, as a mean over directions, is 0.0332. The longitudinal polar modes that screen most lie at about 16 meV.", "Electrons, at K: the conductivity mass is 0.77, and α uses ⟨√m⟩² = 0.99. Summed over the polar modes, α is 1.07, and with a mean phonon of 18 meV the length √(ħ/2mω) is 14.6 Å. The polaron is bound by 19.4 meV, and its mass is 0.94. By direction and band, the masses run from about 0.34 to 2.1 or more, so one mass stands for them only roughly. Another valley at M, 0.08 eV further from the gap, is left out.", "Holes, at Γ: the conductivity mass is 1.0, and α uses ⟨√m⟩² = 0.94, over 2 bands. Summed over the polar modes, α is 0.93, and with a mean phonon of 18 meV the length √(ħ/2mω) is 14.8 Å. The polaron is bound by 17.4 meV, and its mass is 1.2. By direction and band, the masses run from about 0.49 to 2.1 or more, so one mass stands for them only roughly."]}, "run_times": {"this_property": ["r²SCAN DFPT Γ-point phonons, permittivity and Born charges with their ground state (8 atoms, 147 k-points, further k-points of its own for the field's response): 1.9 min on 4 vCPUs (Intel Xeon Platinum 8259CL).", "r²SCAN single point with band energies, 6 runs (8 atoms, 108 k-points): from 6 s (bands at 1 k-point) to 19 s (bands at 57 k-points) on 4 vCPUs, summing to 67 s.", "Together these used 12 vCPU-minutes."]}}